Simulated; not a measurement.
{"formula": "KAgO", "space_group": "I4/mmm", "property": "elastic stiffness", "method": {"name": "r²SCAN, from the stresses under strains of about 1% with the atoms relaxed, at 0 K", "program": "dft", "known_error": "In our tests of r²SCAN on semiconductors and insulators without moments, the bulk modulus was typically 6% from the measured one (167 crystals), and the shear modulus 4%, mostly too high (57)."}, "notes": ["The constants are the independent ones, in Voigt's notation, with x along a and y in the plane of a and b.", "The first three moduli are a polycrystal's, as Hill's means of Reuss's and Voigt's bounds, and they give the sound speeds and the Debye temperature. The hydrostatic bulk modulus is a single crystal's, in the limit of zero pressure. The minimum conductivity is Cahill's estimate of what vibrations alone would carry in the same solid fully disordered, at high temperature, and isn't the crystal's.", "An elastically stable crystal can still have unstable vibrations.", "The remaining notes are on the crystal's structure and ground state.", "r²SCAN puts Cu's and Ag's filled d levels too high, so such a compound's gap is typically 0.8 to 1.5 eV too narrow, and can close."], "values": {"bulk_modulus_GPa": 33.5, "shear_modulus_GPa": 14.0, "young_modulus_GPa": 36.9, "poisson_ratio": 0.32, "elastically_stable": true, "elastic_constants_GPa": {"C11": 59.2, "C12": 29.8, "C13": 16.1, "C33": 60.0, "C44": 8.6, "C66": 20.2}, "density_g_per_cm3": 4.11, "hydrostatic_bulk_modulus_GPa": 33.3, "bulk_modulus_bounds_GPa": [33.3, 33.6], "shear_modulus_bounds_GPa": [12.8, 15.2], "universal_anisotropy_index": 0.98, "bulk_over_shear_modulus": 2.39, "young_moduli_along_x_y_z_GPa": [43.0, 43.0, 54.2], "linear_compressibilities_along_x_y_z_per_TPa": [9.1, 9.1, 11.8], "longitudinal_sound_speed_km_per_s": 3.56, "transverse_sound_speed_km_per_s": 1.85, "mean_sound_speed_km_per_s": 2.07, "debye_temperature_K": 220, "minimum_lattice_thermal_conductivity_W_per_m_K": 0.51}, "measured": ["Measured on KAgO (tetragonal, I-4): density 4.01 g/cm³ (directly measured density)."], "structure": {"cell": {"a": 9.837, "c": 5.447}, "sites": [["K", "8i", 0.3213, 0, 0], ["Ag", "8h", 0.3513, 0.3513, 0], ["O", "8j", 0.2049, 0.5, 0]], "relaxed_in": "r²SCAN", "starting_structure": "a measured one from the Crystallography Open Database"}, "ground_state": {"method": "r²SCAN", "program": "dft", "energy_above_hull_meV_per_atom": 0, "magnetic_order": "none"}, "run_times": {"this_property": ["r²SCAN relaxation in a fixed cell for the elastic constants, 4 runs (12 atoms, 81 k-points, 4 steps): 10 to 16 s each on 16 vCPUs (AMD EPYC), summing to 47 s.", "r²SCAN relaxation in a fixed cell for the elastic constants (12 atoms, 81 k-points, 1 step): 17 s on 4 vCPUs (AMD EPYC).", "Together these used 14 vCPU-minutes."]}}